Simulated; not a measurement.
{"formula": "Zn2TeS", "space_group": "Cm", "property": "refractive index and optical absorption", "method": {"name": "r²SCAN by independent particles, moved to HSE06's gap, without excitons, local fields, phonons or spin–orbit coupling", "program": "dft", "known_error": "In our tests on 54 crystals with direct gaps over 1.2 eV, it missed the refractive index measured below the gap by 3% on average, while Abbe numbers were about a quarter too high, and absorption near the edge was often only half the measured."}, "notes": ["If p, d or f levels of Te form a band edge, spin–orbit coupling mixes them, which can shrink the spread between polarisations.", "The onsets share the error of HSE06's gap. In our tests on 150 semiconductors to which it gave 1 to 4 eV, HSE06 missed the measured gap by 0.3 eV on average, and was up to about 1 eV too narrow in ionic ones.", "The remaining notes are on the crystal's structure and ground state.", "The gap in r²SCAN is typically 20 to 30% too narrow, by our tests."], "caution": "Some of these results are doubtful; see the notes after them.", "structure": {"cell": {"a": 13.464, "b": 4.078, "c": 7.038, "beta": 100.4}, "sites": [["Zn", "2a", 0, 0, 0], ["Zn", "2a", 0.228, 0, 0.7482], ["Zn", "2a", 0.472, 0, 0.4432], ["Zn", "2a", 0.7438, 0, 0.2032], ["Te", "2a", 0.4256, 0, 0.7915], ["Te", "2a", 0.6694, 0, 0.5257], ["S", "2a", 0.1784, 0, 0.0485], ["S", "2a", 0.9211, 0, 0.2751]], "relaxed_in": "r²SCAN", "starting_structure": "a calculated one from the Alexandria database"}, "values": {"refractive_index_at_long_wavelengths": 2.55, "electronic_permittivity": 6.5, "refractive_index_at_589_nm": 2.76, "refractive_index_at_589_nm_by_polarisation": {"at 6° from c": 2.74, "nearly perpendicular to the bc plane": 2.75, "along b": 2.79}, "birefringence_at_long_wavelengths": 0.014, "birefringence_at_589_nm": 0.049, "abbe_number": null, "onset_of_direct_absorption_at_1_per_μm_eV": 2.47, "onset_above_band_gap_eV": 0.36, "onset_of_direct_absorption_at_10_per_μm_eV": 3.55, "direct_absorption_at_589_nm_per_μm": 0.11, "efficiency_of_an_ideal_solar_cell_0.5_μm_thick_by_direct_absorption_percent": 14.4}, "ground_state": {"method": "r²SCAN", "program": "dft", "energy_above_hull_meV_per_atom": 50, "magnetic_order": "none"}, "notes_on_the_results": {"notes": ["Every transition is moved up by 0.49 eV, which makes the least direct gap 2.10 eV, as in HSE06. That is also its band gap.", "The transition across r²SCAN's least direct gap, at Γ, is allowed: its Kane energy 2|p|²/m is 2.26 eV, as a mean over polarisations.", "Direct absorption that is under 1 per μm, but can still matter in a thick piece, begins at the least direct gap of 2.10 eV.", "Some polarisation reaches 1 per μm at 2.15 eV, and at 2.58 eV all of them do, a spread of 0.43 eV. The first polarisation lies along b and the last nearly perpendicular to the ab plane, 90° apart.", "Up to 9 eV, the mean ε₂, smoothed, has a peak of 14 at 5.8 eV.", "Light of 589 nm lies above the direct gap, so the index there is the real part of a complex one, which we haven't tested and which can change fast with the wavelength. The mean index rises by 0.1943 from 656 to 486 nm, for an Abbe number of 9.1, which doesn't count, since the crystal absorbs at or near those wavelengths.", "Sunlight (AM1.5G) offers 12.4 mA/cm² above the band gap of 2.10 eV, of which a film 500 nm thick on a mirror, with no reflection at its front, absorbs 8.7. With only the radiative loss of a perfect absorber with that gap, a film's efficiency would be 14.4%.", "Spin–orbit coupling, which is left out, narrows the least direct gap by 0.11 eV, and may move the onsets by as much."]}, "run_times": {"this_property": ["HSE06 single point with band energies (8 atoms, 64 k-points, bands at 1 k-point): 83 s on 16 vCPUs (AMD EPYC).", "r²SCAN single point with independent-particle optics, 2 runs (8 atoms, 96 k-points): 20 s (1 k-point for the optics, 15 empty bands) and 4.7 min (36 empty bands) on 4 vCPUs (AMD EPYC).", "Together these used 42 vCPU-minutes."]}}